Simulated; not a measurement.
{"formula": "SrLaCuSe3", "space_group": "P2_1/m", "property": "relaxed structure and formation energy", "method": {"name": "r²SCAN+rVV10", "program": "dft"}, "notes": ["A learned potential took the relaxation's first steps, and DFT finished it. No distortion of lower symmetry was looked for, except any that an order of spins or orbitals brings, so the crystal may be unstable against one.", "The hull is built from a list of measured and predicted phases of these elements, in the same method. Most of those were relaxed by a learned potential and then loosely by DFT, which in a few left the potential's cell as it was.", "In our tests the cohesive energies of 22 transition metals missed by 0.4 eV per atom on average, and a compound carries its elements' errors in proportion.", "A label such as Se1 counts that element's sites, in the structure's order.", "The formation energy is relative to fcc Sr (ferromagnetic in r²SCAN+rVV10, unlike the real metal; the moments lower that metal by about 8 meV per Sr atom), double hcp La, fcc Cu and trigonal Se.", "r²SCAN+rVV10 puts Cu's and Ag's filled d levels too high, so such a compound's gap is typically 0.6 to 1.1 eV too narrow, and can close."], "structure": {"cell": {"a": 8.827, "b": 4.16, "c": 9.044, "beta": 101.01}, "sites": [["Sr", "2e", 0.1731, 0.25, 0.2295], ["La", "2e", 0.6681, 0.25, 0.1779], ["Cu", "2e", 0.0793, 0.25, 0.5815], ["Se", "2e", 0.0997, 0.25, 0.8594], ["Se", "2e", 0.5783, 0.25, 0.8336], ["Se", "2e", 0.7949, 0.25, 0.5013]], "relaxed_in": "r²SCAN+rVV10", "before_relaxation": {"source": "a calculated one from the Alexandria database", "space_group": "P2_1/m", "cell": {"a": 8.883, "b": 4.195, "c": 9.154, "beta": 101.22}, "sites": [["Sr", "2e", 0.1742, 0.25, 0.2308], ["La", "2e", 0.6692, 0.25, 0.177], ["Cu", "2e", 0.0797, 0.25, 0.5814], ["Se", "2e", 0.0998, 0.25, 0.8589], ["Se", "2e", 0.5768, 0.25, 0.8353], ["Se", "2e", 0.7929, 0.25, 0.5001]]}}, "values": {"formation_energy_eV_per_atom": -1.797, "energy_above_hull_meV_per_atom": 47, "cohesive_energy_eV_per_atom": 4.87, "band_gap_eV": 0.85, "gap_is_direct": true, "least_direct_gap_eV": 0.85, "density_g_per_cm3": 5.37, "volume_Å3_per_atom": 27.16, "magnetic_order": "none", "dimensions_of_bonding": 3, "is_polar": false, "nearest_neighbours_Å": {"Cu–Se": 2.48, "La–Se": 2.93, "Sr–Se": 3.15}, "neighbours": {"Sr": "7 Se (2 at 3.15, 4 at 3.17 and 1 at 3.29 Å)", "La": "6 Se at 2.93 to 3.06 Å [LaSe₆ octahedron, angles 85 to 100°]", "Cu": "4 Se (1 at 2.48, 1 at 2.49 and 2 at 2.54 Å) and 2 Cu at 2.77 Å [CuSe₄ tetrahedron, angles 100 to 113°]", "Se1": "1 Cu at 2.49 Å, 2 La at 2.98 Å and 3 Sr (2 at 3.17 and 1 at 3.29 Å)", "Se2": "3 La (2 at 3.00 and 1 at 3.06 Å) and 2 Sr at 3.15 Å", "Se3": "3 Cu (1 at 2.48 and 2 at 2.54 Å), 1 La at 2.93 Å and 2 Sr at 3.17 Å"}, "shortest_distances_of_other_pairs_Å": {"Sr–Cu": 3.44, "La–Cu": 3.49}, "lowest_mixture_of_other_formulas": [{"formula": "LaCuSe2", "space_group": "P2_1/c", "share_of_atoms": 0.667, "formation_energy_eV_per_atom": -1.548, "structure_is_from": "the Materials Project"}, {"formula": "SrSe", "space_group": "Fm-3m", "share_of_atoms": 0.333, "formation_energy_eV_per_atom": -2.388, "structure_is_from": "the Materials Project"}], "energy_above_that_mixture_meV_per_atom": 31}, "notes_on_the_results": {"notes": ["Through its 7 Se, Sr shares faces with 2 Sr, edges with 2 Sr, 4 La and 3 Cu, and corners with 6 La and 3 Cu. Through its 6 Se, La shares edges with 4 Sr, 4 La and 2 Cu, and corners with 6 Sr and 1 Cu. Through its 4 Se, Cu shares edges with 3 Sr, 2 La and 2 Cu, and corners with 3 Sr, 1 La and 2 Cu (Cu–Se–Cu 110°).", "The crystal lies 47 meV per atom above another structure of this formula, one built by analogy with a form of SrLaCuS₃, in space group Pnma. That structure has a formation energy of −1.844 eV per atom and 24.8 Å³ per atom, and is listed with 24 atoms in its primitive cell. On its own mesh of k-points, that structure's gap is 1.2 eV in r²SCAN+rVV10.", "No moments survive from a start with parallel spins.", "The band gap is direct, at Γ. The valence bands are as high at the zone-boundary point k = (0, 0, 0.5), to within 0.01 eV. Here k is in the reciprocal axes of the conventional cell."], "on_the_method": {"known_error": "On compounds with a large volume per atom in our tests, it missed measured formation enthalpies by 0.06 eV per atom and volumes by 1.7% on average. Its competing phases and elements may have used any of our builds. Put on one zero, their energies agreed within 0.13 meV per atom in nine of ten, but about one magnetic run in fifty ended in another state."}}, "run_times": {"relaxation_and_ground_state": ["The learned potential PET-MAD, first guess at the structure, which DFT may not use (12 atoms): 22 s on 4 vCPUs (AMD EPYC).", "r²SCAN+rVV10 single point (12 atoms, 36 k-points, spin-polarised): 13 s on 4 vCPUs (AMD EPYC).", "r²SCAN+rVV10 single point, 2 runs (12 atoms): 5 s (120 k-points) and 15 s (128 k-points) on 16 vCPUs.", "r²SCAN+rVV10 relaxation (12 atoms, 72 k-points, 6 steps): 25 s on 16 vCPUs (AMD EPYC).", "r²SCAN+rVV10 single point with band energies, 2 runs (12 atoms, 72 k-points): 6 s (bands at 38 k-points) and 13 s (bands at 136 k-points) on 16 vCPUs (AMD EPYC).", "Together these used 19 vCPU-minutes."]}}